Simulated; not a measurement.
{"material": "amorphous Ti₀.₆Si₀.₄O₂ on monolayer MoSe₂", "family": "amorphous insulators on monolayer channels", "design": {"channel": "MoSe2", "host": "Ti", "guest": "Si", "share": 0.4, "nitrogen": 0}, "what": "one periodic stack of amorphous Ti₀.₆Si₀.₄O₂ and monolayer MoSe₂, with two interfaces", "formula": "Mo12Ti26H8O90Se24Si17", "method": "A stack is periodic, with one perfect trigonal prismatic sheet of 12 formula units between the two faces of a film of the insulator. The film was melted and quenched alone by the learned potential PET-MAD, with every mass set to 25 u, and four hydrogens on each face, which extra anions balance (two H₂O in an oxide). Restraints kept it within 21 Å, the anions apart, and each hydrogen on an anion near its face. That potential, with D3's dispersion, laid the sheet on the film and set the stack's height. Then r²SCAN+rVV10 relaxed its atoms for up to about eight steps at Γ, and r²SCAN at one other k-point lined up the sheet and the film's middle by the potentials at their atoms. The insulator's edges are medians over 6 cells of the glass alone, which PET-MAD quenched and r²SCAN relaxed. They are from PBE0 with 1/ε∞ of exact exchange, in one snapshot of PET-MAD's zero-point and 300 K vibrations. The sheet is cut from the 2H crystal, as r²SCAN+rVV10 relaxes that. Its edges are the free sheet's in HSE06, each moved as spin–orbit coupling moves r²SCAN's. The code is our DFT code, but for the crystal, the spin–orbit shifts and the glass's ε∞, which are VASP's.", "check_against_measurements": {"summary": "This method failed its check, against 20 barriers for holes by photoemission on MoS₂ and WS₂ of one or more layers. A change of insulator was 1.31 eV off (root mean square), where 0.5 was allowed and predicting no change gives 1.28. The values were 1.0 eV off, and the worst, one each of TiO₂ and ZnO, 2.5 eV. Three changes of channel on silica were 0.95 eV off, against 0.57. Six conduction edges by internal photoemission were from 0.4 eV too low to 1.4 eV too high. These figures are from before hydrogen was tethered to the anions in the melt. The channel's gap, which the barrier for electrons subtracts, is unchecked, as are the density, the permittivity and the bonds.", "properties": {}}, "caveats": ["The barriers rest on the dipoles of the film's faces, which the potential and the assumed amount of hydrogen set, and the standard errors leave that out. The potential feels no long-range field, and nothing keeps a film unpolarised. So a stack's barriers are for the film's middle, between faces whose own can differ by 2 eV. An insulator that is grown on a sheet may meet it quite differently, and its screening of the sheet's gap isn't included.", "A stack has a gap if r²SCAN gives it over 0.3 eV at its one k-point. The others are averaged in, and the mean is unsound if they are the majority.", "By our own rule, a cell is partly crystallised if its cations' strongest Bragg peak is over half a perfect crystal's. Glassy ones have 0.15 to 0.4 of it, and some lie between.", "The hybrid's gaps of these glasses can miss those of real films by about 2 eV either way. Silica's is 9.9 eV against a measured 8.9 (Afanas'ev and Stesmans, 2000).", "The quick quench leaves defects in some films, such as molecules of water, or silicon with under four anions."], "this_stack": {"electron_barrier_ev": 0.5, "hole_barrier_ev": 3.82, "r2scan_gap_at_one_k_point_ev": 1.112}, "mean_of_all_stacks": {"electron_barrier_ev": 0.652, "hole_barrier_ev": 3.668, "percent_with_a_gap": 93.75}, "partly_crystallised": false, "strongest_bragg_peak_of_the_cations": 0.228, "closest_pair_across_without_hydrogen": {"atoms": "Se–O", "angstrom": 3.04}, "hydrogens_on_no_anion": 0, "oxygens_with_two_or_more_hydrogens": 1, "silicons_with_under_four_anions": 0, "quench_ps": 14.7, "structure_from_learned_potential": {"lattice_angstrom": [[11.46, 0.0, 0.0], [-5.73, 9.924, 0.0], [0.0, 0.0, 27.152]], "sites_fractional": [["Mo", 0.1656, 0.6673, 0.0629], ["Se", 0.8334, 0.3347, 0.0015], ["Se", 0.8322, 0.3345, 0.1233], ["Mo", 0.3337, 0.0017, 0.0623], ["Se", 0.9997, 0.667, 0.0013], ["Se", 0.9987, 0.6685, 0.1234], ["Mo", 0.167, 0.1687, 0.0622], ["Se", 0.8328, 0.8345, 0.0011], ["Se", 0.833, 0.8337, 0.1223], ["Mo", 0.3317, 0.5001, 0.0626], ["Se", 0.9995, 0.1686, 0.0016], ["Se", 0.9994, 0.1671, 0.123], ["Mo", 0.4987, 0.8343, 0.062], ["Se", 0.1657, 0.501, 0.0017], ["Se", 0.1658, 0.501, 0.1238], ["Mo", 0.4994, 0.3346, 0.0624], ["Se", 0.1673, 0.0021, 0.0012], ["Se", 0.1672, 0.0018, 0.1222], ["Mo", 0.6661, 0.6668, 0.0621], ["Se", 0.3331, 0.3349, 0.0013], ["Se", 0.3329, 0.3345, 0.1237], ["Mo", 0.8326, 0.0012, 0.0622], ["Se", 0.4989, 0.6658, 0.0019], ["Se", 0.4993, 0.6681, 0.1227], ["Mo", 0.6661, 0.1684, 0.0622], ["Se", 0.3311, 0.8338, 0.0019], ["Se", 0.3331, 0.8346, 0.1235], ["Mo", 0.8326, 0.5008, 0.0624], ["Se", 0.4998, 0.1684, 0.0013], ["Se", 0.4997, 0.1681, 0.1232], ["Mo", 0.0002, 0.8346, 0.0619], ["Se", 0.6661, 0.5004, 0.0012], ["Se", 0.6659, 0.5014, 0.1233], ["Mo", 0.9994, 0.3348, 0.0627], ["Se", 0.666, 0.0015, 0.0013], ["Se", 0.6653, 0.001, 0.1226], ["Si", 0.0794, 0.6879, 0.5041], ["O", 0.1624, 0.9753, 0.4512], ["O", 0.9794, 0.7228, 0.5352], ["Ti", 0.2536, 0.0011, 0.7071], ["O", 0.0249, 0.1631, 0.2716], ["Ti", 0.3819, 0.7687, 0.7487], ["Ti", 0.9606, 0.9568, 0.5214], ["O", 0.9516, 0.2894, 0.4794], ["O", 0.1536, 0.3458, 0.7197], ["O", 0.9607, 0.7188, 0.2953], ["O", 0.7973, 0.9638, 0.2165], ["O", 0.7041, 0.9324, 0.6427], ["Si", 0.4015, 0.6155, 0.6116], ["O", 0.7959, 0.38, 0.4348], ["O", 0.8799, 0.1797, 0.366], ["Ti", 0.2926, 0.9346, 0.4352], ["O", 0.4369, 0.5155, 0.5768], ["O", 0.4239, 0.8003, 0.8122], ["O", 0.6332, 0.9614, 0.3665], ["O", 0.1402, 0.646, 0.7841], ["Si", 0.7793, 0.0386, 0.394], ["O", 0.1401, 0.0778, 0.3631], ["O", 0.3828, 0.273, 0.5623], ["O", 0.851, 0.8365, 0.569], ["O", 0.4013, 0.0396, 0.5751], ["O", 0.9773, 0.5351, 0.8633], ["O", 0.0183, 0.4214, 0.2798], ["O", 0.8495, 0.9464, 0.3937], ["Ti", 0.0696, 0.156, 0.6966], ["Ti", 0.2621, 0.086, 0.5938], ["O", 0.5615, 0.9223, 0.5288], ["O", 0.9396, 0.1259, 0.7425], ["Ti", 0.3945, 0.879, 0.5524], ["O", 0.1301, 0.0171, 0.5513], ["O", 0.3168, 0.5816, 0.3971], ["O", 0.1323, 0.7373, 0.4464], ["Ti", 0.5019, 0.7863, 0.3828], ["O", 0.8808, 0.8912, 0.302], ["O", 0.0618, 0.3949, 0.8143], ["O", 0.4035, 0.3981, 0.7221], ["O", 0.2234, 0.7607, 0.5319], ["O", 0.0411, 0.9048, 0.2259], ["O", 0.7187, 0.5716, 0.5676], ["O", 0.6216, 0.3112, 0.5726], ["O", 0.4607, 0.4721, 0.295], ["Ti", 0.9563, 0.2854, 0.7621], ["Si", 0.3006, 0.4369, 0.7467], ["O", 0.2895, 0.8613, 0.7281], ["O", 0.7156, 0.2943, 0.6679], ["Ti", 0.7224, 0.0673, 0.5155], ["O", 0.3375, 0.5924, 0.7399], ["Ti", 0.9141, 0.8229, 0.6795], ["O", 0.2065, 0.9645, 0.6441], ["O", 0.0489, 0.483, 0.4119], ["O", 0.4763, 0.6217, 0.8613], ["O", 0.3446, 0.0364, 0.3795], ["O", 0.4093, 0.1667, 0.7002], ["Ti", 0.9987, 0.271, 0.3143], ["O", 0.1628, 0.0914, 0.7274], ["O", 0.495, 0.7149, 0.3231], ["Ti", 0.5126, 0.1824, 0.5174], ["Si", 0.4585, 0.6079, 0.2787], ["Si", 0.6292, 0.8064, 0.6804], ["Ti", 0.5572, 0.4309, 0.5866], ["Ti", 0.7758, 0.378, 0.7298], ["O", 0.745, 0.7748, 0.7014], ["Ti", 0.0332, 0.9835, 0.4149], ["O", 0.1467, 0.7301, 0.2396], ["O", 0.599, 0.7451, 0.4241], ["Si", 0.4003, 0.7085, 0.8611], ["Si", 0.0778, 0.2612, 0.4826], ["O", 0.5904, 0.3815, 0.3609], ["O", 0.3659, 0.2165, 0.3135], ["O", 0.308, 0.577, 0.2601], ["Ti", 0.1601, 0.5929, 0.2734], ["O", 0.9947, 0.5252, 0.5009], ["O", 0.7706, 0.1601, 0.2769], ["O", 0.9098, 0.7083, 0.6324], ["Ti", 0.7545, 0.7389, 0.4184], ["O", 0.5212, 0.2938, 0.4692], ["O", 0.5465, 0.8437, 0.7199], ["O", 0.1274, 0.6126, 0.6756], ["O", 0.4619, 0.8175, 0.9056], ["Ti", 0.858, 0.0645, 0.6149], ["O", 0.9441, 0.4285, 0.6078], ["Ti", 0.0639, 0.4401, 0.6532], ["Si", 0.8646, 0.7035, 0.5751], ["O", 0.9885, 0.2241, 0.6415], ["Si", 0.1034, 0.5464, 0.8319], ["Si", 0.4535, 0.3676, 0.3369], ["O", 0.0463, 0.83, 0.7206], ["O", 0.1765, 0.6637, 0.3336], ["O", 0.207, 0.9484, 0.2969], ["O", 0.7477, 0.0496, 0.4516], ["O", 0.8866, 0.8466, 0.47], ["O", 0.5168, 0.6683, 0.6531], ["O", 0.9497, 0.3769, 0.7075], ["O", 0.9593, 0.9913, 0.6561], ["Si", 0.9413, 0.4161, 0.4562], ["O", 0.2374, 0.6078, 0.8663], ["Si", 0.2603, 0.4194, 0.3934], ["O", 0.4073, 0.0071, 0.486], ["Ti", 0.1944, 0.6476, 0.398], ["O", 0.2147, 0.2091, 0.6307], ["O", 0.3816, 0.3899, 0.3849], ["O", 0.3918, 0.7424, 0.592], ["Si", 0.2651, 0.0698, 0.3373], ["Si", 0.4909, 0.3308, 0.7049], ["O", 0.7338, 0.674, 0.353], ["O", 0.6685, 0.191, 0.5065], ["O", 0.7075, 0.5734, 0.4452], ["O", 0.3619, 0.8165, 0.408], ["Si", 0.8831, 0.7689, 0.3319], ["O", 0.8764, 0.0547, 0.5451], ["O", 0.7961, 0.274, 0.7767], ["Ti", 0.7618, 0.3014, 0.6063], ["O", 0.1551, 0.3553, 0.3481], ["O", 0.2471, 0.4839, 0.6243], ["O", 0.0307, 0.107, 0.4684], ["O", 0.965, 0.8117, 0.3843], ["O", 0.1407, 0.2968, 0.5379], ["Si", 0.0933, 0.8263, 0.2629], ["Ti", 0.2625, 0.3409, 0.5854], ["O", 0.568, 0.6728, 0.2345], ["O", 0.7548, 0.1454, 0.5898], ["O", 0.5427, 0.4036, 0.6503], ["Ti", 0.6519, 0.4057, 0.4251], ["Ti", 0.0732, 0.6789, 0.7267], ["O", 0.617, 0.375, 0.7411], ["O", 0.1961, 0.3579, 0.4461], ["Ti", 0.949, 0.991, 0.2491], ["O", 0.2978, 0.4, 0.8051], ["O", 0.8964, 0.5619, 0.7335], ["H", 0.7456, 0.2278, 0.2713], ["H", 0.6291, 0.769, 0.2338], ["H", 0.7132, 0.1043, 0.3037], ["H", 0.7692, 0.0268, 0.2275], ["H", 0.9838, 0.6181, 0.8737], ["H", 0.5076, 0.7952, 0.9304], ["H", 0.4301, 0.537, 0.8432], ["H", 0.2159, 0.3869, 0.8209]]}, "structure_after_r2scan": {"lattice_angstrom": [[11.46, 0.0, 0.0], [-5.73, 9.924, 0.0], [0.0, 0.0, 27.152]], "sites_fractional": [["Mo", 0.1661, 0.6769, 0.0647], ["Se", 0.8341, 0.3441, 0.0032], ["Se", 0.8325, 0.3437, 0.1258], ["Mo", 0.3338, 0.0109, 0.0639], ["Se", 0.0, 0.6763, 0.0029], ["Se", 0.9991, 0.6778, 0.1254], ["Mo", 0.167, 0.1775, 0.064], ["Se", 0.833, 0.8436, 0.0027], ["Se", 0.8343, 0.8426, 0.1246], ["Mo", 0.3321, 0.5098, 0.0646], ["Se", 0.9995, 0.1774, 0.0033], ["Se", 0.9997, 0.1755, 0.1257], ["Mo", 0.4991, 0.8439, 0.0639], ["Se", 0.1657, 0.51, 0.0035], ["Se", 0.1662, 0.5107, 0.1263], ["Mo", 0.4998, 0.3441, 0.0643], ["Se", 0.1674, 0.0114, 0.0025], ["Se", 0.1679, 0.0111, 0.1245], ["Mo", 0.667, 0.6765, 0.0641], ["Se", 0.3331, 0.3443, 0.003], ["Se", 0.333, 0.3435, 0.1257], ["Mo", 0.8328, 0.0097, 0.0642], ["Se", 0.4995, 0.6753, 0.0037], ["Se", 0.4998, 0.6777, 0.1251], ["Mo", 0.6666, 0.1776, 0.064], ["Se", 0.3313, 0.8431, 0.0032], ["Se", 0.3335, 0.8445, 0.1255], ["Mo", 0.8329, 0.5103, 0.0643], ["Se", 0.5003, 0.1779, 0.0028], ["Se", 0.4999, 0.1772, 0.1253], ["Mo", 0.0006, 0.844, 0.0636], ["Se", 0.6666, 0.51, 0.0029], ["Se", 0.6663, 0.5104, 0.1257], ["Mo", 0.9997, 0.3437, 0.0649], ["Se", 0.6667, 0.0108, 0.0029], ["Se", 0.6656, 0.0104, 0.1249], ["Si", 0.0781, 0.685, 0.5031], ["O", 0.1587, 0.9698, 0.4518], ["O", 0.9806, 0.7232, 0.5346], ["Ti", 0.2506, 0.9979, 0.7061], ["O", 0.0274, 0.1604, 0.2707], ["Ti", 0.3784, 0.7662, 0.7482], ["Ti", 0.9604, 0.9523, 0.5208], ["O", 0.952, 0.2871, 0.4797], ["O", 0.1514, 0.3454, 0.717], ["O", 0.961, 0.7147, 0.296], ["O", 0.7884, 0.9548, 0.2196], ["O", 0.702, 0.9279, 0.642], ["Si", 0.4007, 0.6123, 0.6106], ["O", 0.7951, 0.376, 0.435], ["O", 0.8761, 0.1748, 0.3628], ["Ti", 0.2888, 0.9281, 0.4359], ["O", 0.4365, 0.5132, 0.5757], ["O", 0.4214, 0.8014, 0.8111], ["O", 0.6289, 0.9557, 0.3678], ["O", 0.1442, 0.6471, 0.7822], ["Si", 0.7782, 0.0361, 0.3925], ["O", 0.14, 0.0745, 0.3633], ["O", 0.3821, 0.2707, 0.5622], ["O", 0.8506, 0.8344, 0.5696], ["O", 0.4017, 0.0365, 0.5751], ["O", 0.9796, 0.5408, 0.8607], ["O", 0.0277, 0.4239, 0.2786], ["O", 0.8485, 0.9437, 0.3936], ["Ti", 0.0678, 0.1536, 0.6961], ["Ti", 0.2625, 0.0835, 0.5942], ["O", 0.5609, 0.9197, 0.5271], ["O", 0.9386, 0.1238, 0.7421], ["Ti", 0.3946, 0.8772, 0.5514], ["O", 0.131, 0.0159, 0.5514], ["O", 0.3152, 0.5757, 0.3981], ["O", 0.1277, 0.7326, 0.4454], ["Ti", 0.5011, 0.7817, 0.3843], ["O", 0.8856, 0.8919, 0.303], ["O", 0.0603, 0.3969, 0.8116], ["O", 0.3994, 0.3945, 0.72], ["O", 0.2232, 0.7587, 0.5304], ["O", 0.0379, 0.8997, 0.2263], ["O", 0.7199, 0.5692, 0.566], ["O", 0.6196, 0.3071, 0.5724], ["O", 0.4619, 0.4677, 0.2952], ["Ti", 0.9502, 0.2812, 0.7621], ["Si", 0.2973, 0.4337, 0.7453], ["O", 0.2874, 0.8596, 0.726], ["O", 0.712, 0.2877, 0.6673], ["Ti", 0.7225, 0.0647, 0.5143], ["O", 0.3365, 0.5896, 0.7401], ["Ti", 0.9121, 0.8202, 0.679], ["O", 0.2022, 0.9583, 0.6433], ["O", 0.0478, 0.4792, 0.4114], ["O", 0.4784, 0.6239, 0.8573], ["O", 0.3406, 0.028, 0.3798], ["O", 0.4056, 0.1645, 0.6965], ["Ti", 0.0003, 0.2688, 0.3121], ["O", 0.1604, 0.0884, 0.7269], ["O", 0.4966, 0.7073, 0.3258], ["Ti", 0.5137, 0.1796, 0.5169], ["Si", 0.4649, 0.6067, 0.2794], ["Si", 0.6265, 0.8029, 0.6803], ["Ti", 0.5572, 0.4287, 0.585], ["Ti", 0.7716, 0.3737, 0.7292], ["O", 0.7428, 0.7717, 0.7011], ["Ti", 0.0317, 0.98, 0.4143], ["O", 0.1479, 0.7285, 0.2395], ["O", 0.5989, 0.7422, 0.4261], ["Si", 0.4013, 0.7091, 0.8599], ["Si", 0.0767, 0.2567, 0.4827], ["O", 0.592, 0.3786, 0.3608], ["O", 0.3667, 0.2118, 0.3143], ["O", 0.3173, 0.5803, 0.2598], ["Ti", 0.1677, 0.5941, 0.272], ["O", 0.9926, 0.5222, 0.501], ["O", 0.7921, 0.1857, 0.272], ["O", 0.9092, 0.7045, 0.6321], ["Ti", 0.7533, 0.7351, 0.4183], ["O", 0.5216, 0.2927, 0.4694], ["O", 0.5441, 0.8415, 0.7193], ["O", 0.1253, 0.6064, 0.6759], ["O", 0.4625, 0.8166, 0.9043], ["Ti", 0.856, 0.06, 0.6141], ["O", 0.9426, 0.4233, 0.6083], ["Ti", 0.0626, 0.4338, 0.6536], ["Si", 0.8648, 0.7014, 0.5748], ["O", 0.9877, 0.2203, 0.6408], ["Si", 0.1051, 0.5484, 0.8308], ["Si", 0.4541, 0.3635, 0.3371], ["O", 0.0437, 0.8269, 0.7201], ["O", 0.1836, 0.6646, 0.3329], ["O", 0.2059, 0.9445, 0.2968], ["O", 0.7509, 0.0514, 0.4505], ["O", 0.8844, 0.8417, 0.47], ["O", 0.5144, 0.6647, 0.6528], ["O", 0.9442, 0.3694, 0.707], ["O", 0.9584, 0.9885, 0.6557], ["Si", 0.9411, 0.4132, 0.456], ["O", 0.2386, 0.6057, 0.8647], ["Si", 0.2594, 0.4137, 0.3935], ["O", 0.4066, 0.0058, 0.4859], ["Ti", 0.1947, 0.6431, 0.3972], ["O", 0.2153, 0.2064, 0.6308], ["O", 0.382, 0.3856, 0.3852], ["O", 0.3914, 0.7391, 0.5906], ["Si", 0.264, 0.0649, 0.3373], ["Si", 0.4876, 0.3282, 0.7028], ["O", 0.7329, 0.6722, 0.3528], ["O", 0.6701, 0.1901, 0.5061], ["O", 0.7074, 0.57, 0.4455], ["O", 0.3601, 0.8101, 0.411], ["Si", 0.8831, 0.7661, 0.3317], ["O", 0.874, 0.0495, 0.5445], ["O", 0.7897, 0.2699, 0.7763], ["Ti", 0.7604, 0.2971, 0.6059], ["O", 0.154, 0.3495, 0.3485], ["O", 0.247, 0.4807, 0.6236], ["O", 0.0283, 0.1019, 0.4686], ["O", 0.9624, 0.8072, 0.3848], ["O", 0.1377, 0.2901, 0.5384], ["Si", 0.0919, 0.8223, 0.2627], ["Ti", 0.2622, 0.3375, 0.5853], ["O", 0.5812, 0.6733, 0.2381], ["O", 0.7542, 0.1416, 0.5888], ["O", 0.5435, 0.4041, 0.6489], ["Ti", 0.6521, 0.4031, 0.4251], ["Ti", 0.0709, 0.6759, 0.7259], ["O", 0.6123, 0.3705, 0.7397], ["O", 0.1962, 0.3521, 0.4465], ["Ti", 0.9466, 0.987, 0.2485], ["O", 0.2926, 0.3908, 0.803], ["O", 0.8944, 0.5567, 0.7329], ["H", 0.7859, 0.2596, 0.2576], ["H", 0.6339, 0.7699, 0.2333], ["H", 0.7242, 0.1474, 0.2975], ["H", 0.763, 0.0224, 0.2266], ["H", 0.9958, 0.6033, 0.887], ["H", 0.5025, 0.7927, 0.9308], ["H", 0.4313, 0.5368, 0.8411], ["H", 0.2147, 0.3823, 0.8203]]}, "definitions": "The barrier for holes is the channel's valence edge less the insulator's, and that for electrons is the insulator's conduction edge less the channel's. By our own rule, the glass's valence edge passes over one filled level for every 20 anions, which in oxides usually puts it 0.2 to 0.7 eV under the highest, and with nitrogen can put it further. Its conduction edge passes over up to as many empty levels that are spread over fewer than ten atoms.", "run_times": ["r²SCAN and HSE06 on the channel in our DFT code, 2 runs (3 to 12 atoms): 10 to 58 s each on 16 vCPUs (AMD EPYC).", "melt, quench and vibrations of the glass with PET-MAD, 6 runs (105 atoms): 3,016 to 3,149 s each on 4 vCPUs (AMD EPYC).", "r²SCAN relaxation of the glass in our DFT code, 6 runs (105 atoms): 225 to 812 s each on 16 vCPUs (AMD EPYC, Intel Xeon).", "levels of the glass in our DFT code, once with HSE06 and twice with dielectric-dependent PBE0, 6 runs (105 atoms): 251 to 456 s each on 16 vCPUs (AMD EPYC, Intel Xeon).", "melt and quench of the film with PET-MAD, 16 runs (141 atoms): 1,020 to 3,281 s each on 4 vCPUs (AMD EPYC, Intel Xeon).", "relaxation of the sheet on the film with PET-MAD and D3, 16 runs (177 atoms): 425 to 999 s each on 4 vCPUs (AMD EPYC).", "r²SCAN+rVV10 relaxation of the stack in our DFT code, 16 runs (177 atoms): 89 to 363 s each on 16 vCPUs (AMD EPYC, Intel Xeon)."]}